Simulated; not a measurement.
{"formula": "Hf3Cu4Zn2", "space_group": "C2/m", "property": "relaxed structure and formation energy", "method": {"name": "r²SCAN", "program": "dft", "known_error": "On alloys and other crystals with few anions or none in our tests, it missed measured formation enthalpies by 0.05 eV per atom and volumes by 1.5% on average. Its competing phases and elements may have used any of our builds. Put on one zero, their energies agreed within 0.13 meV per atom in nine of ten, but about one magnetic run in fifty ended in another state."}, "notes": ["A learned potential took the relaxation's first steps, and DFT finished it. No distortion of lower symmetry was looked for, except any that an order of spins or orbitals brings, so the crystal may be unstable against one.", "The values with spin–orbit coupling rest on a further run, with no atom moved. All the others leave it out.", "The hull is built from a list of measured and predicted phases of these elements, in the same method. Most of those were relaxed by a learned potential and then loosely by DFT, which in a few left the potential's cell as it was.", "In our tests the cohesive energies of 22 transition metals missed by 0.4 eV per atom on average, and a compound carries its elements' errors in proportion.", "The states at the Fermi level are averaged over about 0.1 eV.", "A label such as Hf1 counts that element's sites, in the structure's order.", "The formation energy is relative to hcp Hf, fcc Cu and hcp Zn.", "Our list of phases has no other structure of this formula, so none was compared."], "structure": {"cell": {"a": 9.446, "b": 4.283, "c": 7.945, "beta": 121.08}, "sites": [["Hf", "2a", 0, 0, 0], ["Hf", "4i", 0.3369, 0, 0.3268], ["Cu", "4i", 0.0591, 0, 0.3924], ["Cu", "4i", 0.2754, 0, 0.9418], ["Zn", "4i", 0.3808, 0, 0.7143]], "relaxed_in": "r²SCAN", "before_relaxation": {"source": "a calculated one from the Alexandria database", "space_group": "C2/m", "cell": {"a": 9.51, "b": 4.358, "c": 8.053, "beta": 122.63}, "sites": [["Hf", "2a", 0, 0, 0], ["Hf", "4i", 0.3358, 0, 0.3287], ["Cu", "4i", 0.0561, 0, 0.3896], ["Cu", "4i", 0.276, 0, 0.9428], ["Zn", "4i", 0.3839, 0, 0.7173]]}}, "values": {"formation_energy_eV_per_atom": -0.173, "energy_above_hull_meV_per_atom": 58, "cohesive_energy_eV_per_atom": 4.35, "band_gap_eV": 0.0, "states_at_fermi_level_per_eV_per_atom": 0.64, "unenhanced_sommerfeld_coefficient_mJ_per_K2_per_mol_of_atoms": 1.52, "density_g_per_cm3": 11.1, "volume_Å3_per_atom": 15.29, "magnetic_order": "none", "formation_energy_with_spin_orbit_eV_per_atom": -0.171, "band_gap_with_spin_orbit_eV": 0.0, "states_at_fermi_level_with_spin_orbit_per_eV_per_atom": 0.64, "dimensions_of_bonding": 3, "is_polar": false, "nearest_neighbours_Å": {"Cu–Zn": 2.47, "Hf–Cu": 2.8}, "neighbours": {"Hf1": "8 Cu (4 at 2.87 and 4 at 2.88 Å), 2 Hf at 2.89 Å and 4 Zn at 2.89 Å", "Hf2": "8 Cu at 2.80 to 2.93 Å, 4 Zn (1 at 2.85, 2 at 2.87 and 1 at 2.89 Å) and 2 Hf at 2.88 and 2.89 Å", "Cu1": "3 Zn (2 at 2.47 and 1 at 2.78 Å), 2 Cu at 2.48 and 2.89 Å and 6 Hf at 2.85 to 2.93 Å", "Cu2": "2 Zn at 2.47 and 2.98 Å, 3 Cu (2 at 2.48 and 1 at 2.89 Å) and 6 Hf at 2.80 to 2.88 Å", "Zn": "5 Cu (3 at 2.47, 1 at 2.78 and 1 at 2.98 Å) and 6 Hf (1 at 2.85, 2 at 2.87 and 3 at 2.89 Å)"}, "shortest_distances_of_other_pairs_Å": {"Zn–Zn": 3.69}, "lowest_mixture_of_other_formulas": [{"formula": "HfCuZn", "space_group": "P-62m", "share_of_atoms": 0.667, "formation_energy_eV_per_atom": -0.256, "structure_is_from": "Alexandria"}, {"formula": "Hf7Cu10", "space_group": "Cmce", "share_of_atoms": 0.195, "formation_energy_eV_per_atom": -0.19, "structure_is_from": "the Materials Project"}, {"formula": "Hf2Cu7", "space_group": "C2/m", "share_of_atoms": 0.138, "formation_energy_eV_per_atom": -0.168, "structure_is_by_analogy": true}], "energy_above_that_mixture_meV_per_atom": 58}, "notes_on_the_results": {"notes": ["No lower state came from starting with parallel or opposed spins."]}, "run_times": {"relaxation_and_ground_state": ["The learned potential PET-MAD, first guess at the structure, which DFT may not use (9 atoms): 14 s on 4 vCPUs (AMD EPYC).", "r²SCAN single point, 2 runs (9 atoms): 17 s (240 k-points, light settings) and 19 s (72 k-points, spin-polarised) on 4 vCPUs (AMD EPYC).", "r²SCAN single point, 9 runs: from 13 s (9 atoms, 240 k-points, spin-polarised, light settings) to 20 s (18 atoms, 120 k-points, spin-polarised, light settings) on 16 vCPUs (AMD EPYC), summing to 2.4 min.", "r²SCAN relaxation, 2 runs (9 atoms): 20 s (288 k-points, 8 steps) and 27 s (720 k-points, 6 steps) on 16 vCPUs (AMD EPYC).", "r²SCAN single point with band energies (9 atoms, 324 k-points, bands at 436 k-points): 10 s on 16 vCPUs (AMD EPYC).", "r²SCAN single point with density of states (9 atoms, 162 k-points, 1,296-point k-mesh for the density of states): 18 s on 16 vCPUs (AMD EPYC).", "r²SCAN+SOC single point with density of states (9 atoms, 162 k-points, 1,296-point k-mesh for the density of states): 54 s on 16 vCPUs (AMD EPYC).", "Together these used 76 vCPU-minutes."]}}